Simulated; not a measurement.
{"formula": "Y4MgV3O12", "space_group": "P-1", "property": "relaxed structure and formation energy", "method": {"name": "r²SCAN+U (U = 1 eV on V)", "program": "dft", "known_error": "On oxides and halides with a U in our tests, it missed measured formation enthalpies by 0.03 eV per atom and volumes by 1% on average. Its competing phases and elements may have used any of our builds. Put on one zero, their energies agreed within 0.13 meV per atom in nine of ten, but about one magnetic run in fifty ended in another state."}, "notes": ["A learned potential took the relaxation's first steps, and DFT finished it. No distortion of lower symmetry was looked for, except any that an order of spins or orbitals brings, so the crystal may be unstable against one.", "The hull is built from a list of measured and predicted phases of these elements, in the same method. Most of those were relaxed by a learned potential and then loosely by DFT, which in a few left the potential's cell as it was.", "The energies of the metals with a U, and of O₂, F₂ and Cl₂, each have a shift that is fitted to measured formation enthalpies.", "A label such as Y1 counts that element's sites, in the structure's order.", "The formation energy is relative to hcp Y (ferromagnetic in r²SCAN, unlike the real metal; the moments lower that metal by about 40 meV per Y atom), hcp Mg, V's fitted energy and O₂'s fitted energy.", "Our list of phases has no other structure of this formula, so none was compared.", "Its gap is called direct or indirect in the zone of the magnetic cell, which is twice as large as the crystal's primitive cell and folds its bands.", "In our tests on oxides, the gap in r²SCAN with a U missed measured ones by 0.5 eV on average, and was about as often too wide as too narrow.", "r²SCAN+U can choose the wrong magnetic order, or give one to a crystal that really has none."], "caution": "Some of these results are doubtful; see the notes after them.", "structure": {"cell": {"a": 5.261, "b": 5.584, "c": 7.62, "alpha": 90.12, "beta": 89.83, "gamma": 91.22}, "sites": [["Y", "2i", 0.0254, 0.5736, 0.7508], ["Y", "2i", 0.4916, 0.0635, 0.7498], ["Mg", "1a", 0, 0, 0], ["V", "1b", 0, 0, 0.5], ["V", "1e", 0.5, 0.5, 0], ["V", "1h", 0.5, 0.5, 0.5], ["O", "2i", 0.1065, 0.0422, 0.2535], ["O", "2i", 0.1916, 0.3038, 0.558], ["O", "2i", 0.2088, 0.3161, 0.9464], ["O", "2i", 0.3145, 0.7988, 0.556], ["O", "2i", 0.3158, 0.7968, 0.943], ["O", "2i", 0.3841, 0.5414, 0.2451]], "relaxed_in": "r²SCAN+U (U = 1 eV on V)", "before_relaxation": {"source": "a guess, made by putting other elements into another crystal's structure, and relaxing or resizing it with learned potentials", "space_group": "P-1", "cell": {"a": 5.259, "b": 5.57, "c": 7.609, "alpha": 90.17, "beta": 90.04, "gamma": 90.58}, "sites": [["Y", "2i", 0.0241, 0.572, 0.7549], ["Y", "2i", 0.4874, 0.0643, 0.7541], ["Mg", "1a", 0, 0, 0], ["V", "1b", 0, 0, 0.5], ["V", "1e", 0.5, 0.5, 0], ["V", "1h", 0.5, 0.5, 0.5], ["O", "2i", 0.1085, 0.0406, 0.2564], ["O", "2i", 0.1956, 0.299, 0.5591], ["O", "2i", 0.1999, 0.3151, 0.9486], ["O", "2i", 0.3107, 0.7969, 0.5572], ["O", "2i", 0.314, 0.8014, 0.9439], ["O", "2i", 0.3855, 0.5403, 0.2464]]}}, "values": {"formation_energy_eV_per_atom": -3.335, "energy_above_hull_meV_per_atom": 1, "band_gap_eV": 0.71, "gap_is_direct": false, "least_direct_gap_eV": 0.78, "density_g_per_cm3": 5.38, "volume_Å3_per_atom": 11.19, "magnetic_order": "antiferromagnetic", "kind_of_order_is_decided_in_this_method": true, "net_moment_μB_per_formula_unit": 0.0, "dimensions_of_bonding": 3, "is_polar": false, "nearest_neighbours_Å": {"V–O": 1.87, "Mg–O": 2.02, "Y–O": 2.21}, "neighbours": {"Y1 and Y2": "8 O at 2.21 to 2.71 Å [1 more O at 3.19 Å]", "Mg": "6 O (2 at 2.02, 2 at 2.08 and 2 at 2.10 Å) [MgO₆ octahedron]", "V1 and V3": "6 O at 1.97 to 2.07 Å [VO₆ octahedron]", "V2": "6 O (2 at 1.87, 2 at 1.98 and 2 at 1.99 Å) [VO₆ octahedron]", "O1": "1 V at 1.97 Å, 1 Mg at 2.02 Å and 2 Y at 2.21 and 2.27 Å", "O2 and O4": "2 V at 1.99 to 2.07 Å (144 to 145° apart) and 3 Y at 2.27 to 2.71 Å", "O3 and O5": "1 V at 1.87 to 1.99 Å, 1 Mg at 2.08 to 2.10 Å and 3 Y at 2.28 to 2.69 Å", "O6": "2 V at 1.98 and 2.05 Å and 2 Y at 2.24 and 2.29 Å"}, "shortest_distances_of_other_pairs_Å": {"Y–Mg": 3.05, "Y–V": 3.06, "Y–Y": 3.64, "Mg–V": 3.8, "V–V": 3.8}, "lowest_mixture_of_other_formulas": [{"formula": "YVO3", "space_group": "Pnma", "share_of_atoms": 0.625, "formation_energy_eV_per_atom": -3.285}, {"formula": "YVO4", "space_group": "I4_1/amd", "share_of_atoms": 0.15, "formation_energy_eV_per_atom": -3.222, "structure_is_from": "the Materials Project"}, {"formula": "Y2O3", "space_group": "Ia-3", "share_of_atoms": 0.125, "formation_energy_eV_per_atom": -3.96, "structure_is_from": "the Materials Project"}, {"formula": "MgO", "space_group": "Fm-3m", "share_of_atoms": 0.1, "formation_energy_eV_per_atom": -3.047, "structure_is_from": "the Materials Project"}], "energy_above_that_mixture_meV_per_atom": 1}, "notes_on_the_results": {"notes": ["Through its 8 O, Y1 shares faces with 1 Mg and 1 V, edges with 4 Y and 4 V, and corners with 6 Y, 1 Mg and 1 V. Through its 8 O, Y2 shares faces with 2 V, edges with 4 Y, 2 Mg and 2 V, and corners with 6 Y and 2 V. Through its 6 O, Mg shares faces with 2 Y, edges with 4 Y, and corners with 2 Y and 6 V. Through its 6 O, V1 shares faces with 2 Y, edges with 4 Y, and corners with 2 Y, 2 Mg and 4 V (V–O–V 144 to 145°). Through its 6 O, V2 shares faces with 2 Y, edges with 4 Y, and corners with 2 Y, 4 Mg and 2 V (V–O–V 142°). Through its 6 O, V3 shares faces with 2 Y, edges with 4 Y, and corners with 2 Y and 6 V (V–O–V 142 to 145°).", "The relaxed crystal is itself among the listed phases, one built by analogy with a form of La₄MgCr₃O₁₂.", "Occupations of the d shells' natural orbitals, out of 1 for each spin, with U = 1 eV on V: V1, majority 0.98, 0.96, 0.29, 0.22, 0.16 and minority 0.23, 0.20, 0.11, 0.09, 0.08; V2, majority 0.99, 0.37, 0.30, 0.24, 0.21 and minority 0.32, 0.28, 0.18, 0.17, 0.11; V3, majority 0.97, 0.95, 0.27, 0.23, 0.16 and minority 0.23, 0.21, 0.11, 0.08 × 2.", "The electrons with a U may settle in several states, and this is the lowest that a search found in this cell."]}, "run_times": {"relaxation_and_ground_state": ["The learned potential PET-OMat, first guess at the structure, which DFT may not use (20 atoms): 14 s on 4 vCPUs (AMD EPYC).", "r²SCAN+U single point, 32 runs: from 9 s (20 atoms, 90 k-points, light settings) to 78 s (40 atoms, 48 k-points, spin-polarised, light settings) on 16 vCPUs (AMD EPYC), summing to 20 min.", "r²SCAN+U search for the lowest filling of the orbitals (20 atoms, 12 k-points, spin-polarised, light settings): 93 s on 4 vCPUs (AMD EPYC).", "r²SCAN+U search for the lowest filling of the orbitals (40 atoms, 8 k-points, spin-polarised, light settings): 15 s on 16 vCPUs (AMD EPYC).", "r²SCAN+U relaxation, 2 runs (spin-polarised, 7 steps): 40 s (20 atoms, 90 k-points) and 72 s (40 atoms, 48 k-points) on 16 vCPUs (AMD EPYC).", "r²SCAN+U single point with band energies, 2 runs (40 atoms, 90 k-points, spin-polarised): 54 s (bands at 51 k-points) and 2.5 min (bands at 176 k-points) on 16 vCPUs (AMD EPYC).", "Together these used 7.0 vCPU-hours."]}}